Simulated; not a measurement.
{"formula": "MgCuAu2", "space_group": "P4/mmm", "property": "electric field gradients and quadrupole couplings", "method": {"name": "r²SCAN", "program": "dft", "known_error": "These runs use's own PAW data, which differ from the ground state's."}, "notes": ["The gradients are for atoms at rest. Vzz is the tensor's principal value of largest size. A coupling is the size of eQVzz/h, for the isotope's tabulated quadrupole moment Q (Stone, IAEA, INDC(NDS)-0833, 2021).", "Spin–orbit coupling is left out, which can move the gradients at and beside Au. In our tests it moved some heavy elements' by next to nothing, and Bi's in Bi₂Se₃ by over half."], "caution": "Some of these results are doubtful; see the notes after them.", "structure": {"cell": {"a": 4.151, "c": 3.667}, "sites": [["Mg", "1a", 0, 0, 0], ["Cu", "1c", 0.5, 0.5, 0], ["Au", "2e", 0, 0.5, 0.5]], "relaxed_in": "r²SCAN", "starting_structure": "a calculated one from the Alexandria database"}, "values": {"sites": {"Mg": {"Vzz_1e21_V_per_m2": -0.19, "asymmetry": 0.0, "isotope": "25Mg", "quadrupole_coupling_size_MHz": 0.911, "highest_NQR_line_MHz": 0.273}, "Cu": {"Vzz_1e21_V_per_m2": -1.2, "asymmetry": 0.0, "isotope": "63Cu", "quadrupole_coupling_size_MHz": 6.4, "highest_NQR_line_MHz": 3.2}, "Au": {"Vzz_1e21_V_per_m2": -10.3, "asymmetry": 0.46, "Vzz_axis": "at right angles to c", "isotope": "197Au", "quadrupole_coupling_size_MHz": 136, "highest_NQR_line_MHz": 70.2}}}, "ground_state": {"method": "r²SCAN", "program": "dft", "energy_above_hull_meV_per_atom": 27, "magnetic_order": "none"}, "notes_on_the_results": {"notes": ["By Löwdin's projections in the DFT code, Au's d orbitals hold 9.79 electrons, and dxy + dx²−y² − (dxz + dyz)/2 − dz² is +0.02, with z along the axis of Vzz. These counts move charge from anions to cations, so they compare only between sites with like neighbours, and to about 0.03 electron. A positive imbalance makes Vzz more positive, but uneven p orbitals, which aren't counted, often outweigh it.", "The gradient at Au is less sure than the known error says. Those of linear gold(I) were 11 to 38% too small, and those of square-planar gold(III) up to 1.9 mm/s off, most of all where the measured one is near zero.", "At Mg and Cu, a coarser mesh of k-points may change the gradient by up to a quarter, or by 0.04 × 10²¹ V/m² where it is small."]}, "run_times": {"this_property": ["r²SCAN single point with electric field gradients (4 atoms, 15,162 k-points): 1.8 min on 4 vCPUs (Intel Xeon).", "r²SCAN single point with electric field gradients on a coarser k-mesh as a check (4 atoms, 5,880 k-points): 36 s on 4 vCPUs (Intel Xeon).", "r²SCAN single point (4 atoms, 3,146 k-points): 18 s on 4 vCPUs (AMD EPYC).", "Together these used 11 vCPU-minutes."]}}